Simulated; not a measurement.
{"formula": "In2TiO5", "space_group": "Pnma", "property": "point defect", "of": {"defect": "Ti vacancy"}, "method": {"name": "HSE06 supercell at one k-point, with the atoms held where r²SCAN left them after a search in PBEsol, and corrected for its size", "program": "VASP 6.6.1, with our DFT code for the band gap and the permittivities, and pydefect 0.10.1 for the correction", "known_error": "This sort of defect wasn't checked systematically, but donors' levels deeper than 0.1 eV were 0.3 eV from measured ones on average, and anion vacancies' 0.5 eV."}, "notes": ["Charges from +4 to −4 were calculated, in a supercell of 128 atoms whose images lie 10.1 Å apart. There, at one mean-value k-point, away from Γ, VASP relaxed 74 defect structures with PBEsol, and then, with r²SCAN, the best at each charge that the defect held. A relaxation stops, often at its first step in the second functional, once it is predicted to gain under 4 meV more in the first or 8 meV in the second, and that gain is counted. One that runs out of steps may have up to 50 meV left. The size correction (after Kumagai and Oba) uses a static permittivity of 18 to 28 by axis.", "At a charge of −2 or above, the vacancy's holes can bond the anions around it in many ways. So further starting structures brought those anions together, or moved one towards the empty site. The most promising new structures, if any, were also relaxed in r²SCAN, and count where it finds them clearly lower. A still lower one isn't ruled out.", "Only the nearest neighbours are listed, so longer bonds may be left out.", "The remaining notes are on the crystal's structure and ground state.", "The gap in r²SCAN is typically 20 to 30% too narrow, by our tests."], "caution": "Some of these results are doubtful; see the notes after them.", "values": {"host_band_gap_eV": 3.69, "stable_charges": null, "transition_levels": [{"charges": "+4/+3", "above_valence_band_eV": 0.53, "below_conduction_band_eV": 3.16}, {"charges": "+3/+1", "above_valence_band_eV": null, "below_conduction_band_eV": null}, {"charges": "+1/-1", "above_valence_band_eV": 1.93, "below_conduction_band_eV": 1.76}, {"charges": "-1/-4", "above_valence_band_eV": null, "below_conduction_band_eV": null}]}, "structure": {"cell": {"a": 7.277, "b": 3.5, "c": 14.955}, "sites": [["In", "4c", 0.0999, 0.25, 0.0835], ["In", "4c", 0.1725, 0.25, 0.7395], ["Ti", "4c", 0.1088, 0.25, 0.4222], ["O", "4c", 0.2411, 0.25, 0.3195], ["O", "4c", 0.3464, 0.25, 0.4957], ["O", "4c", 0.3714, 0.25, 0.1487], ["O", "4c", 0.4264, 0.25, 0.9545], ["O", "4c", 0.4391, 0.25, 0.6756]], "relaxed_in": "r²SCAN", "starting_structure": "a calculated one from the Materials Project"}, "ground_state": {"method": "r²SCAN", "program": "our DFT code", "energy_above_hull_meV_per_atom": 0, "magnetic_order": "none"}, "notes_on_the_results": {"notes": ["VASP then ran HSE06 on ten of the defect's structures and on the perfect cell, with the atoms held. Those are the states that were stable in r²SCAN or might become so, and the hybrid hasn't tested any other charge. The valence-band top is the perfect cell's highest level, moved by r²SCAN's step from its k-point to the true top, and the gap of 3.7 eV is HSE06's by our DFT code.", "The study in r²SCAN has these doubts. The closed shell at a charge of +2 came out unstable beside a stable open one, from whose structure it wasn't started. So a lower form or spin of it may have been missed, and its energy and levels aren't settled. The closed shell at a charge of −2 came out unstable beside a stable open one, from whose structure it wasn't started. So a lower form or spin of it may have been missed, and its energy and levels aren't settled. That charge may be the lowest in mid-gap, so the energy there isn't settled. With the Fermi level at the conduction-band bottom, In on Ti's site and a distant vacancy of In together cost 1.7 eV less, so there this vacancy may turn into such a pair. The hybrid ran only on its structures, so a level beside a charge of +2 and −2 isn't settled here either.", "A hybrid can put a charge's structures and spins in another order than r²SCAN does, and tends to favour bonds between anions. So any other one that r²SCAN had relaxed was to be repeated too, if by r²SCAN's differences of energy it would come within 0.2 eV of being stable in HSE06, or within 0.8 eV where it has more such bonds than r²SCAN's choice. That added three runs, at a charge of +4 and 0. For the charge of +4, a state with one more such bond lies 0.10 eV below the first one that HSE06 ran, and takes its place. r²SCAN had put it 0.43 eV above its own choice.", "As the Fermi level rises through the gap, the defect's charge seems to go from +4 to +3, then +1, then −1, then −4. (+4/+3) lies 0.53 eV above the valence-band top and 3.16 eV below the conduction-band bottom. (+3/+1) isn't settled, and came out 1.54 eV above the valence-band top and 2.15 eV below the conduction-band bottom. It takes more than one electron at once (negative U), and there the charge +2 lies 0.79 eV higher. (+1/−1) lies 1.93 eV above the valence-band top and 1.76 eV below the conduction-band bottom. It takes more than one electron at once, but there the charge 0 lies 0.07 eV higher, so near that a negative U isn't shown.", "At a charge of −4, its 5 nearest O (at first 1.81 to 2.05 Å away) move by up to 0.3 Å outwards. At a charge of −1, with one unpaired electron and 94% of the atoms' spin on two O, its 5 nearest O (at first 1.81 to 2.05 Å away) move by up to 0.3 Å outwards and 0.4 Å inwards, and two O have formed a bond of 1.32 Å. At a charge of +1, with one unpaired electron and 51% of the atoms' spin on one O, one O atom nearby moves 2.1 Å, into the empty site, and then has 2 O at 1.36 Å. At a charge of +3, with one unpaired electron and 71% of the atoms' spin on two O, one O atom nearby moves 1.5 Å towards the site, and then has 2 O at 1.37 to 1.48 Å, while one other O atom moves 0.8 Å, and 5 atoms have between them formed 3 O–O bonds of 1.37 to 1.48 Å. At a charge of +4, one O atom nearby moves 1.6 Å, and then has 2 O at 1.43 to 1.48 Å, while one other O atom moves 1.2 Å, and 6 atoms have between them formed 4 O–O bonds of 1.43 to 1.48 Å.", "At a charge of +3, HSE06 leaves a force of 2.2 eV/Å, net of any in the perfect cell, on an atom, so that state might gain up to some tenths of an eV by relaxing.", "In the study in r²SCAN, the last hole at a charge of +4 is bound hardly more deeply, if at all, than one that traps itself in the perfect crystal, which gains 0.71 eV with its self-interaction avoided. So it may belong or pass to the host, and that charge may not be stable. In such a compound of Ti, HSE06's gap may be too wide as well as too narrow, and the levels' depths err with it.", "Separate calculations, on this crystal or similar ones, suggest that, at a charge of −2, −3 or −4, the vacancy may have a lower structure than this search found, in which an atom of another element has left its own site for the empty one. So the values that this is estimated to change most aren't given, and others may be off by some tenths of an eV. The other values and notes are for the structures that were found, which may persist behind a barrier that wasn't calculated."]}, "run_times": {"this_property": ["Our DFT code, r²SCAN single point (32 atoms, 30 k-points): 18 s on 4 vCPUs (AMD EPYC).", "Our DFT code, HSE06 single point with band energies (32 atoms, 30 k-points, bands at 3 k-points): 3.9 min on 16 vCPUs (AMD EPYC).", "Our DFT code, r²SCAN single point with band energies (32 atoms, 64 k-points, bands at 4 k-points): 13 s on 16 vCPUs (AMD EPYC).", "Our DFT code, r²SCAN DFPT Γ-point phonons, permittivity and Born charges with their ground state (32 atoms, 42 k-points, further k-points of its own for the field's response): 1.8 min on 16 vCPUs (AMD EPYC).", "pydefect, finite-size charge corrections, 91 runs: 1 to 12 s each on 4 vCPUs, summing to 5.2 min.", "Its runs, timed or not, include those on the perfect crystal, and the semilocal search for the defect's structures."]}}